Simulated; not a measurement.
{"formula": "C13H19N3O5", "space_group": "P2_1", "property": "electric field gradients and quadrupole couplings", "method": {"name": "r²SCAN+rVV10", "program": "dft", "known_error": "In our tests on 74 crystals, 83 quadrupole couplings of various elements lay typically 10% from the measured ones, and within 25% four times in five, though small ones can be far off."}, "notes": ["The gradients are for atoms at rest. Vzz is the tensor's principal value of largest size. A coupling is the size of eQVzz/h, for the isotope's tabulated quadrupole moment Q (Stone, IAEA, INDC(NDS)-0833, 2021). A site's number counts its element's sites in the structure's order.", "Our tests had no ²H, and no ¹⁴N in a molecule. Where water or a CH₃, NH₃ or NH₄ group turns, a measured coupling is an average, and can be far smaller.", "The remaining notes are on the crystal's structure and ground state.", "In a crystal of molecules, the gap in r²SCAN+rVV10 was typically 35 to 45% narrower than by G₀W₀ in our tests."], "caution": "Some of these results are doubtful; see the notes after them.", "values": {"sites": {"C1": {"Vzz_1e21_V_per_m2": 2.45, "asymmetry": 0.12}, "C2": {"Vzz_1e21_V_per_m2": 2.62, "asymmetry": 0.18}, "C3": {"Vzz_1e21_V_per_m2": 2.75, "asymmetry": 0.32}, "C4": {"Vzz_1e21_V_per_m2": 1.15, "asymmetry": 0.85}, "C5": {"Vzz_1e21_V_per_m2": 4.02, "asymmetry": 0.32}, "C6": {"Vzz_1e21_V_per_m2": 2.54, "asymmetry": 0.1}, "C7": {"Vzz_1e21_V_per_m2": 1.97, "asymmetry": 0.31}, "C8": {"Vzz_1e21_V_per_m2": 3.45, "asymmetry": 0.29}, "C9": {"Vzz_1e21_V_per_m2": 0.71, "asymmetry": 0.85}, "C10": {"Vzz_1e21_V_per_m2": 2.24, "asymmetry": 0.3}, "C11": {"Vzz_1e21_V_per_m2": -2.54, "asymmetry": 0.02}, "C12": {"Vzz_1e21_V_per_m2": 3.19, "asymmetry": 0.31}, "C13": {"Vzz_1e21_V_per_m2": -2.39, "asymmetry": 0.13}, "H1": {"Vzz_1e21_V_per_m2": 2.7, "asymmetry": 0.05, "isotope": "2H", "quadrupole_coupling_size_MHz": 0.187, "highest_NQR_line_MHz": 0.142}, "H2": {"Vzz_1e21_V_per_m2": 2.65, "asymmetry": 0.06, "isotope": "2H", "quadrupole_coupling_size_MHz": 0.183, "highest_NQR_line_MHz": 0.14}, "H3": {"Vzz_1e21_V_per_m2": 3.46, "asymmetry": 0.13, "isotope": "2H", "quadrupole_coupling_size_MHz": 0.239, "highest_NQR_line_MHz": 0.187}, "H4": {"Vzz_1e21_V_per_m2": 2.88, "asymmetry": 0.06, "isotope": "2H", "quadrupole_coupling_size_MHz": 0.199, "highest_NQR_line_MHz": 0.153}, "H5": {"Vzz_1e21_V_per_m2": 2.93, "asymmetry": 0.06, "isotope": "2H", "quadrupole_coupling_size_MHz": 0.202, "highest_NQR_line_MHz": 0.155}, "H6": {"Vzz_1e21_V_per_m2": 3.49, "asymmetry": 0.13, "isotope": "2H", "quadrupole_coupling_size_MHz": 0.241, "highest_NQR_line_MHz": 0.188}, "H7": {"Vzz_1e21_V_per_m2": 2.9, "asymmetry": 0.06, "isotope": "2H", "quadrupole_coupling_size_MHz": 0.2, "highest_NQR_line_MHz": 0.153}, "H8": {"Vzz_1e21_V_per_m2": 2.68, "asymmetry": 0.05, "isotope": "2H", "quadrupole_coupling_size_MHz": 0.185, "highest_NQR_line_MHz": 0.141}, "H9": {"Vzz_1e21_V_per_m2": 3.63, "asymmetry": 0.12, "isotope": "2H", "quadrupole_coupling_size_MHz": 0.251, "highest_NQR_line_MHz": 0.196}, "H10": {"Vzz_1e21_V_per_m2": 2.69, "asymmetry": 0.02, "isotope": "2H", "quadrupole_coupling_size_MHz": 0.186, "highest_NQR_line_MHz": 0.14}, "H11": {"Vzz_1e21_V_per_m2": 2.32, "asymmetry": 0.05, "isotope": "2H", "quadrupole_coupling_size_MHz": 0.16, "highest_NQR_line_MHz": 0.122}, "H12": {"Vzz_1e21_V_per_m2": 2.94, "asymmetry": 0.22, "isotope": "2H", "quadrupole_coupling_size_MHz": 0.203, "highest_NQR_line_MHz": 0.163}, "H13": {"Vzz_1e21_V_per_m2": 3.64, "asymmetry": 0.16, "isotope": "2H", "quadrupole_coupling_size_MHz": 0.252, "highest_NQR_line_MHz": 0.199}, "H14": {"Vzz_1e21_V_per_m2": 3.3, "asymmetry": 0.14, "isotope": "2H", "quadrupole_coupling_size_MHz": 0.228, "highest_NQR_line_MHz": 0.179}, "H15": {"Vzz_1e21_V_per_m2": 2.64, "asymmetry": 0.09, "isotope": "2H", "quadrupole_coupling_size_MHz": 0.182, "highest_NQR_line_MHz": 0.141}, "H16": {"Vzz_1e21_V_per_m2": 2.97, "asymmetry": 0.1, "isotope": "2H", "quadrupole_coupling_size_MHz": 0.206, "highest_NQR_line_MHz": 0.159}, "H17": {"Vzz_1e21_V_per_m2": 2.94, "asymmetry": 0.08, "isotope": "2H", "quadrupole_coupling_size_MHz": 0.203, "highest_NQR_line_MHz": 0.156}, "H18": {"Vzz_1e21_V_per_m2": 2.29, "asymmetry": 0.1, "isotope": "2H", "quadrupole_coupling_size_MHz": 0.158, "highest_NQR_line_MHz": 0.122}, "H19": {"Vzz_1e21_V_per_m2": 2.76, "asymmetry": 0.08, "isotope": "2H", "quadrupole_coupling_size_MHz": 0.191, "highest_NQR_line_MHz": 0.147}, "O1": {"Vzz_1e21_V_per_m2": -13.7, "asymmetry": 0.42, "isotope": "17O", "quadrupole_coupling_size_MHz": 8.5, "highest_NQR_line_MHz": 2.47}, "O2": {"Vzz_1e21_V_per_m2": -12.7, "asymmetry": 0.55, "isotope": "17O", "quadrupole_coupling_size_MHz": 7.85, "highest_NQR_line_MHz": 2.24}, "O3": {"Vzz_1e21_V_per_m2": -12.7, "asymmetry": 0.86, "isotope": "17O", "quadrupole_coupling_size_MHz": 7.84, "highest_NQR_line_MHz": 2.12}, "O4": {"Vzz_1e21_V_per_m2": -13.7, "asymmetry": 0.78, "isotope": "17O", "quadrupole_coupling_size_MHz": 8.48, "highest_NQR_line_MHz": 2.32}, "O5": {"Vzz_1e21_V_per_m2": -12.5, "asymmetry": 0.57, "isotope": "17O", "quadrupole_coupling_size_MHz": 7.72, "highest_NQR_line_MHz": 2.19}, "N1": {"Vzz_1e21_V_per_m2": -7.12, "asymmetry": 0.37, "Vzz_axis": "at 88° to the line to its nearest atom, an H", "isotope": "14N", "quadrupole_coupling_size_MHz": 3.52, "highest_NQR_line_MHz": 2.97}, "N2": {"Vzz_1e21_V_per_m2": 3.2, "asymmetry": 0.26, "Vzz_axis": "towards a neighbouring C", "isotope": "14N", "quadrupole_coupling_size_MHz": 1.58, "highest_NQR_line_MHz": 1.29}, "N3": {"Vzz_1e21_V_per_m2": -6.46, "asymmetry": 0.11, "Vzz_axis": "at 90° to the line to its nearest atom, an H", "isotope": "14N", "quadrupole_coupling_size_MHz": 3.19, "highest_NQR_line_MHz": 2.48}}}, "structure": {"cell": {"a": 5.677, "b": 7.917, "c": 14.778, "beta": 94.55}, "sites": [["C", "2a", -0.0014, -0.0058, 0.1445], ["C", "2a", -0.0064, 0.0125, 0.0511], ["C", "2a", 0.0042, 0.9003, 0.7554], ["C", "2a", 0.0827, 0.0172, 0.8351], ["C", "2a", 0.1654, 0.5, 0.3113], ["C", "2a", 0.1858, 0.9107, 0.1939], ["C", "2a", 0.1783, 0.9433, 1.0053], ["C", "2a", 0.1999, 0.7068, 0.6568], ["C", "2a", 0.2298, 0.9369, 0.9118], ["C", "2a", 0.3718, 0.8422, 0.1508], ["C", "2a", 0.3646, 0.858, 0.0567], ["C", "2a", 0.4339, 0.6654, 0.6189], ["C", "2a", 0.439, 0.8491, 0.9103], ["H", "2a", 0.0772, 0.5696, 0.1395], ["H", "2a", 0.0924, 0.2922, 0.2202], ["H", "2a", 0.0923, 0.9543, 0.5439], ["H", "2a", 0.1522, 0.5778, -0.0143], ["H", "2a", 0.1457, 0.5446, 0.82], ["H", "2a", 0.0849, 0.968, 0.4404], ["H", "2a", 0.1812, 0.8971, 0.2667], ["H", "2a", 0.1745, 0.1252, 0.8072], ["H", "2a", 0.178, 0.1848, 0.6198], ["H", "2a", 0.2885, 0.5961, 0.4888], ["H", "2a", 0.3377, 0.4334, 0.5644], ["H", "2a", 0.3624, 0.9069, 0.7199], ["H", "2a", 0.3354, 0.232, 0.9878], ["H", "2a", 0.4487, 0.1702, 0.6486], ["H", "2a", 0.4482, 0.1056, 0.3285], ["H", "2a", 0.4589, 0.3169, 0.1458], ["H", "2a", 0.5139, 0.7761, 0.189], ["H", "2a", 0.4368, 0.0191, 0.4823], ["H", "2a", 0.4802, 0.28, 0.4024], ["O", "2a", 0.0193, 0.6226, 0.6383], ["O", "2a", 0.0879, 0.56, 0.3822], ["O", "2a", 0.1705, 0.9111, 0.4919], ["O", "2a", 0.3285, 0.2433, 0.6172], ["O", "2a", 0.372, 0.5206, 0.2889], ["N", "2a", 0.209, 0.8388, 0.7131], ["N", "2a", 0.3997, 0.5488, 0.5416], ["N", "2a", 0.4826, 0.3009, 0.0035]], "relaxed_in": "r²SCAN+rVV10", "starting_structure": "a measured one from the Crystallography Open Database"}, "ground_state": {"method": "r²SCAN+rVV10", "program": "dft", "energy_above_hull_meV_per_atom": 123, "magnetic_order": "none"}, "notes_on_the_results": {"notes": ["By Löwdin's projections, N1's p orbital along the axis of Vzz holds 1.60 electrons, and the two across it 1.24 each on average; N2's p orbital along the axis of Vzz holds 1.25 electrons, and the two across it 1.43 each on average; N3's p orbital along the axis of Vzz holds 1.55 electrons, and the two across it 1.24 each on average. These counts move charge from anions to cations, so they compare only between sites with like neighbours, and to about 0.03 electron. In our tests such counts followed large changes of a gradient, but not always those of about 10%.", "Where the asymmetry is near 1, Vzz's sign and axis say little.", "The remaining notes are on the crystal's structure and ground state.", "Its volume ends 7% smaller than in the measured structure from which it began. The calculation leaves out thermal and zero-point expansion."]}, "run_times": {"this_property": ["r²SCAN+rVV10 single point with electric field gradients (80 atoms, 60 k-points): 35 s on 16 vCPUs (AMD EPYC).", "r²SCAN+rVV10 single point (80 atoms, 60 k-points): 64 s on 16 vCPUs (Intel Xeon).", "Together these used 26 vCPU-minutes."]}}